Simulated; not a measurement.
{"formula": "SrCa(O2)2", "space_group": "C2/m", "property": "band gap", "method": {"name": "HSE06, without phonons or spin–orbit coupling, but for the values that name the coupling", "program": "dft"}, "notes": ["HSE06's band edges were sought on its k-mesh, at points where the ground state's bands lie at or near their edges, and where its own levels pointed to a narrower gap. So a place that symmetry doesn't fix is usually taken from those bands, and is only rough.", "Coordinates of k are in the reciprocal axes of the conventional cell."], "values": {"band_gap_eV": 4.4, "gap_type": "indirect", "valence_top_at": "zone-boundary point k = (1, 0, 0)", "conduction_bottom_at": "near k = (0.53, 0.03, −0.47)", "least_direct_gap_eV": 4.51, "least_direct_gap_at": "zone-boundary point k = (0.5, 0.5, −0.5)", "band_gap_with_spin_orbit_eV": 4.4}, "structure": {"cell": {"a": 6.164, "b": 4.777, "c": 5.591, "beta": 92.58}, "sites": [["Sr", "2a", 0, 0, 0], ["Ca", "2d", 0, 0.5, 0.5], ["O", "4i", 0.1102, 0, 0.452], ["O", "4i", 0.4127, 0, 0.0882]], "relaxed_in": "r²SCAN", "starting_structure": "a calculated one from the Open Quantum Materials Database"}, "ground_state": {"method": "r²SCAN", "program": "dft", "energy_above_hull_meV_per_atom": 37, "band_gap_eV": 2.93, "magnetic_order": "none"}, "notes_on_the_results": {"notes": ["Spin–orbit coupling doesn't change the gap in r²SCAN on this structure, and so is taken not to change HSE06's.", "The remaining notes are on the crystal's structure and ground state.", "Another structure of this formula, one from OQMD in space group C2, lies 19 meV per atom below the crystal."], "on_the_method": {"known_error": "In our tests on crystals other than halides to which it gave 4 to 6 eV, HSE06 missed 14 measured band gaps by 0.4 eV on average, nearly always too narrow, and 28 edges of absorption by as much, either way."}}, "run_times": {"this_property": ["HSE06 single point with band energies (6 atoms, 108 k-points, bands at 6 k-points): 14 s on 16 vCPUs (AMD EPYC).", "r²SCAN+SOC single point with band energies (6 atoms, 100 k-points, with a search for the band edges over many further k-points): 4 s on 16 vCPUs (AMD EPYC).", "Together these used 4.8 vCPU-minutes.", "Of these, the runs added for a study of the band edges with spin–orbit coupling (methods run: r²SCAN+SOC) used 64 vCPU-seconds.", "A calculation may also rest on runs that weren't added for it."]}}